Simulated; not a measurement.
{"formula": "Pa2O4Se", "space_group": "R-3m", "property": "band gap", "method": {"name": "HSE06, without phonons or spin–orbit coupling, but for the values that name the coupling", "program": "dft", "known_error": "In our three tests on gaps that end in an empty f level, HSE06 without spin–orbit coupling lay 0 to 1.1 eV above the measured optical gap."}, "notes": ["HSE06's band edges were sought on its k-mesh, at points where the ground state's bands lie at or near their edges, and where its own levels pointed to a narrower gap. So a place that symmetry doesn't fix is usually taken from those bands, and is only rough.", "The change that spin–orbit coupling makes to the gap is from HSE06 made self-consistent with it.", "Coordinates of k are in the reciprocal axes of the conventional cell.", "The remaining notes are on the crystal's structure and ground state.", "Few compounds of Pa have been made, so a missing competing phase is likelier than usual."], "structure": {"cell": {"a": 3.871, "c": 23.098}, "sites": [["Pa", "6c", 0, 0, 0.2344], ["O", "6c", 0, 0, 0.1392], ["O", "6c", 0, 0, 0.4256], ["Se", "3a", 0, 0, 0]], "relaxed_in": "r²SCAN", "starting_structure": "a calculated one from the Alexandria database"}, "values": {"band_gap_eV": 1.73, "gap_type": "indirect", "valence_top_at": "zone-boundary point k = (0, 0, 1.5)", "conduction_bottom_at": "near k = (0.2, 0.2, 0)", "least_direct_gap_eV": 1.93, "least_direct_gap_at": "Γ", "band_gap_with_spin_orbit_eV": 1.35, "least_direct_gap_with_spin_orbit_eV": 1.48}, "ground_state": {"method": "r²SCAN", "program": "dft", "energy_above_hull_meV_per_atom": 0, "band_gap_eV": 0.99, "band_gap_with_spin_orbit_eV": 0.63, "magnetic_order": "none"}, "run_times": {"this_property": ["HSE06 single point with band energies, 2 runs (7 atoms): 11 s (49 k-points, bands at 2 k-points) and 2.1 min (196 k-points, bands at 4 k-points) on 16 vCPUs.", "HSE06+SOC single point with band energies (7 atoms, 49 k-points, bands at 2 k-points): 74 s on 16 vCPUs (Intel Xeon).", "Together these used 57 vCPU-minutes."]}}